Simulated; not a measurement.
{"material": "amorphous Y₀.₅Zr₀.₅O₁.₂₇N₀.₃₂ on GaN", "family": "amorphous insulators on GaN and silicon carbide", "design": {"channel": "GaN", "host": "Zr", "guest": "Y", "share": 0.5, "nitrogen": 0.2}, "what": "one cell of amorphous Y₀.₅Zr₀.₅O₁.₂₇N₀.₃₂", "formula": "Y19Zr19N11O50", "method": "Quenched from the melt with the learned potential PET-MAD, which also gave the vibrations, and relaxed with its cell in r²SCAN (our DFT code). The gap with vibrations is from one snapshot, so its difference from the gap at rest is noisy. A gap is at Γ. It passes over one filled level for every 20 anions, and up to as many empty ones that are spread over fewer than ten atoms. The optical permittivity is from r²SCAN in VASP.", "check_against_measurements": {"summary": "Barriers for holes were compared with 18 photoemission values from three groups, mostly of simple oxides on GaN. A change of insulator within one group's values was 0.63 eV off, against 1.03 eV for predicting no change, but among the metal oxides alone it was hardly better than predicting no change. Barriers for electrons failed the same check (1.6 eV off, no better than no change), and oxynitrides, the interface's own dipole and the other properties are unchecked.", "properties": {"barrier for holes": {"bar": "missed, with an error in a change of 0.63 eV, where 0.5 was allowed and predicting no change gives 1.03", "least_change_taken_as_resolved": "0.65 eV"}}, "failed": {"barrier for electrons": "an error in a change of 1.63 eV, against a bar of 0.50 and 1.60 for predicting no change"}}, "known_limit": "Against 12 measured cases on GaN and SiC, ten of this method's conduction edges were within about 0.8 eV, as often high as low. MgO's was about 3 eV too low, and that of an oxide of Al and Ti 1.5 eV too high. So a change in the barrier for electrons between insulators was no better than predicting none.", "caveats": ["By our own rule, a cell is partly crystallised if its cations' strongest Bragg peak is over half a perfect crystal's. Glassy ones have 0.15 to 0.4 of it, and some lie between.", "The hybrid's gaps of these glasses can miss those of real films by about 2 eV either way. Silica's is 9.9 eV against a measured 8.9 (Afanas'ev and Stesmans, 2000), and MgO's barriers on GaN are 2.3 eV for holes and 0.1 for electrons, against a measured 1.2 and 2.8 (Supardan and colleagues, 2019)."], "quench_ps": 14.1, "partly_crystallised": true, "density_g_cm3": 5.2, "optical_permittivity_zz": 4.716, "gap_ev": {"r2scan": 3.671, "hse06": 4.492, "dielectric_dependent_pbe0": 4.928, "dielectric_dependent_pbe0_with_vibrations": 4.734}, "cations": {"Y": {"anions_around": 6.158, "median_bond_angstrom": 2.289}, "Zr": {"anions_around": 5.947, "median_bond_angstrom": 2.136}}, "largest_force_left_ev_angstrom": 0.035, "structure_from_learned_potential": {"lattice_angstrom": [[11.245, 0.0, 0.0], [0.0, 11.245, 0.0], [0.0, 0.0, 11.245]], "sites_fractional": [["Zr", 0.5168, 0.6197, 0.2688], ["Zr", 0.585, 0.7689, 0.5277], ["O", 0.9335, 0.9286, 0.075], ["Y", 0.6229, 0.1755, 0.898], ["Y", 0.7999, 0.5125, 0.4038], ["O", 0.557, 0.315, 0.0273], ["Zr", 0.7835, 0.2094, 0.5992], ["Y", 0.249, 0.7119, 0.101], ["O", 0.4484, 0.0736, 0.04], ["O", 0.7215, 0.9623, 0.2169], ["Zr", 0.2757, 0.4499, 0.2887], ["N", 0.8784, 0.6711, 0.0523], ["O", 0.7559, 0.7885, 0.5934], ["Y", 0.0811, 0.9619, 0.2389], ["O", 0.4826, 0.1547, 0.7709], ["O", 0.3879, 0.7103, 0.9473], ["O", 0.1841, 0.5743, 0.3986], ["Zr", 0.1023, 0.2171, 0.6194], ["O", 0.4968, 0.6406, 0.6179], ["O", 0.0352, 0.4067, 0.9709], ["Y", 0.299, 0.1591, 0.4224], ["Zr", 0.4661, 0.2037, 0.1649], ["Zr", 0.8253, 0.0706, 0.1146], ["N", 0.3524, 0.5672, 0.1801], ["O", 0.9307, 0.8559, 0.3516], ["N", 0.8867, 0.8212, 0.81], ["N", 0.2213, 0.9758, 0.3887], ["O", 0.5664, 0.8523, 0.7007], ["Y", 0.9757, 0.2785, 0.3364], ["O", 0.379, 0.9244, 0.8629], ["Zr", 0.9867, 0.7903, 0.9549], ["O", 0.3898, 0.2999, 0.3201], ["Y", 0.4429, 0.9943, 0.6731], ["O", 0.8539, 0.4, 0.2288], ["Y", 0.8349, 0.6207, 0.6722], ["Y", 0.1198, 0.5079, 0.8132], ["Zr", 0.869, 0.3367, 0.8521], ["Zr", 0.6851, 0.3832, 0.1499], ["O", 0.8032, 0.4428, 0.0104], ["Y", 0.803, 0.7828, 0.2278], ["O", 0.3125, 0.8955, 0.1048], ["N", 0.5995, 0.5525, 0.099], ["Zr", 0.9502, 0.5054, 0.1148], ["Zr", 0.1826, 0.942, 0.5623], ["Y", 0.6454, 0.0698, 0.3715], ["Zr", 0.0443, 0.6901, 0.3887], ["O", 0.3274, 0.3345, 0.1096], ["O", 0.0974, 0.4068, 0.2086], ["O", 0.4347, 0.7374, 0.403], ["O", 0.4149, 0.512, 0.4001], ["O", 0.9234, 0.6138, 0.2735], ["N", 0.2724, 0.1157, 0.6191], ["N", 0.1365, 0.679, 0.934], ["O", 0.1321, 0.9244, 0.8899], ["O", 0.6946, 0.5039, 0.5651], ["O", 0.8522, 0.3256, 0.4778], ["Zr", 0.2653, 0.0295, 0.9716], ["Y", 0.3917, 0.8976, 0.3034], ["O", 0.7083, 0.3086, 0.765], ["O", 0.7724, 0.037, 0.7215], ["Zr", 0.709, 0.8793, 0.7994], ["O", 0.1838, 0.3493, 0.7121], ["N", 0.9402, 0.2304, 0.722], ["O", 0.3067, 0.8423, 0.6443], ["O", 0.6299, 0.4666, 0.3071], ["Zr", 0.4971, 0.8722, 0.0091], ["O", 0.948, 0.1219, 0.2289], ["O", 0.6969, 0.5757, 0.8075], ["O", 0.4339, 0.3591, 0.6046], ["O", 0.8179, 0.0765, 0.4776], ["O", 0.0349, 0.0277, 0.631], ["O", 0.5308, 0.9383, 0.4805], ["O", 0.9382, 0.4928, 0.77], ["O", 0.2432, 0.6235, 0.7161], ["O", 0.0725, 0.8018, 0.5329], ["O", 0.6191, 0.2017, 0.5203], ["O", 0.6744, 0.7006, 0.3623], ["Y", 0.1541, 0.2777, 0.0563], ["Y", 0.4333, 0.4774, 0.0153], ["O", 0.2459, 0.1927, 0.8987], ["N", 0.1318, 0.2583, 0.4485], ["O", 0.1678, 0.0937, 0.1119], ["N", 0.6421, 0.2182, 0.2263], ["Y", 0.8945, 0.9121, 0.5413], ["O", 0.4125, 0.4183, 0.8337], ["Y", 0.3238, 0.631, 0.5353], ["Y", 0.945, 0.0513, 0.8162], ["Zr", 0.2681, 0.7655, 0.8229], ["Y", 0.5372, 0.3591, 0.4396], ["N", 0.8384, 0.1753, 0.9604], ["O", 0.121, 0.7694, 0.2321], ["O", 0.4503, 0.0784, 0.2987], ["O", 0.6351, 0.7722, 0.9428], ["Y", 0.5648, 0.4791, 0.7072], ["O", 0.9338, 0.6058, 0.5077], ["O", 0.6426, 0.9865, 0.936], ["Zr", 0.3504, 0.2751, 0.7411], ["Zr", 0.718, 0.6161, 0.9767], ["O", 0.5124, 0.7918, 0.1728]]}, "structure_after_r2scan": {"lattice_angstrom": [[11.148, 0.018, 0.331], [0.018, 11.226, 0.092], [0.331, 0.092, 11.178]], "sites_fractional": [["Zr", 0.526, 0.6117, 0.2732], ["Zr", 0.5938, 0.7493, 0.5364], ["O", 0.9363, 0.9694, 0.0216], ["Y", 0.6053, 0.1597, 0.9024], ["Y", 0.7931, 0.5255, 0.4084], ["O", 0.5641, 0.3181, 0.0309], ["Zr", 0.7552, 0.2052, 0.6133], ["Y", 0.2412, 0.7013, 0.1081], ["O", 0.4509, 0.0936, 0.0343], ["O", 0.7442, 0.9682, 0.2147], ["Zr", 0.2791, 0.4543, 0.2921], ["N", 0.8766, 0.6854, 0.0583], ["O", 0.7641, 0.7983, 0.5986], ["Y", 0.081, 0.9669, 0.2412], ["O", 0.4645, 0.1448, 0.7756], ["O", 0.3875, 0.69, 0.9503], ["O", 0.1912, 0.6007, 0.3895], ["Zr", 0.0948, 0.2191, 0.6141], ["O", 0.4781, 0.6461, 0.6384], ["O", 0.0486, 0.4036, 0.9845], ["Y", 0.2725, 0.1473, 0.3934], ["Zr", 0.471, 0.2082, 0.1674], ["Zr", 0.8263, 0.0939, 0.108], ["N", 0.3678, 0.5709, 0.187], ["O", 0.9275, 0.8657, 0.3584], ["N", 0.8845, 0.806, 0.8086], ["N", 0.2173, 0.9532, 0.3877], ["O", 0.5642, 0.8611, 0.6871], ["Y", 0.9196, 0.2527, 0.3595], ["O", 0.3924, 0.9138, 0.8727], ["Zr", 0.9902, 0.7974, 0.9512], ["O", 0.3899, 0.2935, 0.3269], ["Y", 0.4581, 0.0113, 0.635], ["O", 0.8641, 0.4024, 0.2359], ["Y", 0.8623, 0.6329, 0.6762], ["Y", 0.1338, 0.4986, 0.8251], ["Zr", 0.8404, 0.3578, 0.8382], ["Zr", 0.6986, 0.3839, 0.1488], ["O", 0.8224, 0.4495, 0.0146], ["Y", 0.8024, 0.7839, 0.2308], ["O", 0.3334, 0.877, 0.1083], ["N", 0.6119, 0.5501, 0.0986], ["Zr", 0.9662, 0.5169, 0.1187], ["Zr", 0.1815, 0.9386, 0.5704], ["Y", 0.6479, 0.0601, 0.3655], ["Zr", 0.0403, 0.7014, 0.3905], ["O", 0.3284, 0.3358, 0.1206], ["O", 0.119, 0.4535, 0.1995], ["O", 0.4429, 0.726, 0.4068], ["O", 0.4124, 0.4994, 0.413], ["O", 0.9219, 0.6237, 0.2792], ["N", 0.2697, 0.1181, 0.594], ["N", 0.133, 0.6721, 0.9454], ["O", 0.1567, 0.9115, 0.8951], ["O", 0.693, 0.5726, 0.5784], ["O", 0.7693, 0.3352, 0.4838], ["Zr", 0.2834, 0.0292, 0.9738], ["Y", 0.4068, 0.8862, 0.3017], ["O", 0.6816, 0.3029, 0.7572], ["O", 0.7671, 0.0367, 0.7157], ["Zr", 0.7063, 0.8692, 0.7862], ["O", 0.1848, 0.3471, 0.698], ["N", 0.9184, 0.2402, 0.7073], ["O", 0.3102, 0.8517, 0.6469], ["O", 0.6297, 0.4573, 0.3109], ["Zr", 0.501, 0.8404, 0.002], ["O", 0.9661, 0.1491, 0.1981], ["O", 0.7279, 0.5241, 0.8165], ["O", 0.4577, 0.3632, 0.6223], ["O", 0.8284, 0.0993, 0.462], ["O", 0.0339, 0.0325, 0.646], ["O", 0.5461, 0.918, 0.4596], ["O", 0.9561, 0.4916, 0.7696], ["O", 0.23, 0.6339, 0.7165], ["O", 0.0564, 0.8042, 0.5467], ["O", 0.5891, 0.1581, 0.535], ["O", 0.681, 0.6909, 0.3622], ["Y", 0.15, 0.2733, 0.0798], ["Y", 0.439, 0.4794, 0.0188], ["O", 0.2323, 0.1899, 0.9057], ["N", 0.0985, 0.2475, 0.4363], ["O", 0.2038, 0.0887, 0.135], ["N", 0.6584, 0.2113, 0.2205], ["Y", 0.8955, 0.9295, 0.5442], ["O", 0.3858, 0.4213, 0.8433], ["Y", 0.3188, 0.6305, 0.537], ["Y", 0.9266, 0.065, 0.8247], ["Zr", 0.2733, 0.7664, 0.8274], ["Y", 0.5355, 0.3383, 0.4446], ["N", 0.8122, 0.1933, 0.9515], ["O", 0.0959, 0.781, 0.21], ["O", 0.4539, 0.0727, 0.2951], ["O", 0.6238, 0.7385, 0.8999], ["Y", 0.5638, 0.4922, 0.715], ["O", 0.945, 0.5905, 0.5054], ["O", 0.6391, 0.9639, 0.934], ["Zr", 0.3455, 0.2771, 0.7459], ["Zr", 0.7338, 0.6149, 0.9735], ["O", 0.5449, 0.7868, 0.1729]]}, "run_times": ["r²SCAN and HSE06 on the channel's crystal in our DFT code (4 atoms): 11 s on 16 vCPUs (Intel Xeon).", "melt, quench and vibrations of the glass with PET-MAD, 6 runs (99 atoms): 1,512 to 1,624 s each on 4 vCPUs (AMD EPYC).", "r²SCAN relaxation of the glass in our DFT code, 6 runs (99 atoms): 198 to 818 s each on 16 vCPUs (AMD EPYC, Intel Xeon).", "levels of the glass in our DFT code, once with HSE06 and twice with dielectric-dependent PBE0, 6 runs (99 atoms): 198 to 499 s each on 16 vCPUs (AMD EPYC, Intel Xeon).", "melt and quench of the insulator on the channel with PET-MAD, 10 runs (285 atoms): 1,061 to 1,895 s each on 16 vCPUs (AMD EPYC).", "r²SCAN relaxation of the stack in our DFT code, 10 runs (375 atoms): 337 to 793 s each on 16 vCPUs (AMD EPYC, Intel Xeon)."]}